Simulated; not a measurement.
{"formula": "PdRh2Te2", "space_group": "Ibam", "property": "optical response and colour of a metal", "method": {"name": "r²SCAN", "program": "dft", "known_error": "In our tests on 21 metals, its reflectance near 633 nm missed the measured one by 4 percentage points in the median, but by 19 to 28 in copper, TiN and AuAl₂, and in an earlier test by 38 in VN."}, "notes": ["The spectrum is that of independent particles, without local fields or spin–orbit coupling. The free electrons' damping isn't calculated, but taken as 0.1 eV. The transitions between bands are smeared by 0.1 eV, and their lifetimes, which would smooth peaks and dips, are left out.", "A reflectance is a flat surface's at normal incidence, and the colour is that of its mirror reflection in daylight. They and ε are means over polarisations. The film is free-standing and has that mean ε, and the sunlight is AM1.5G. The sphere is far smaller than the wavelength, and a value for a range is a mean over photon energy.", "The lowest plasmon is taken as the first energy at which ε₁ rises through zero with an ε₂ under 2, or under 5 if that zero is sharp. The strongest peak of energy loss can lie far higher. Over 8 eV ε₁ often grazes zero, so the plasmon can be many eV wide, and another zero could have counted. Its energy hasn't been tested against measurement."], "values": {"unscreened_plasma_energy_of_free_electrons_eV": 3.03, "least_unscreened_plasma_energy_over_polarisations_eV": 2.66, "polarisation_of_plasmon_and_onset": "along c", "lowest_plasmon_eV": 18.65, "interband_onset_eV": null, "reflectance_percent": {"450 nm": 53, "550 nm": 56, "633 nm": 57, "650 nm": 57}, "permittivity_at_633_nm": {"ε1": -1.7, "ε2": 23}, "interband_ε2": {"0.5 eV": 73, "0.75 eV": 48, "1 eV": 31, "1.25 eV": 37, "1.5 eV": 32, "2 eV": 22, "3 eV": 12, "5 eV": 6.4}, "plasmonic_quality_−ε1/ε2_at_633_nm": 0.07, "colour_CIELAB": {"L*": 80, "a*": 0, "b*": 2, "C*": 2}, "sunlight_absorbed_by_an_opaque_piece_percent": 41, "daylight_through_a_10_nm_film_percent": 22, "width_of_hyperbolic_range_eV": 0.0, "absorption_of_a_small_sphere_in_water_um2_per_um3": {"400 to 700 nm": 16, "700 to 1350 nm": 4.5}, "mean_interband_ε2_from_800_to_2500_nm": 42}, "structure": {"cell": {"a": 6.61, "b": 10.762, "c": 5.254}, "sites": [["Pd", "4a", 0, 0, 0.25], ["Rh", "8j", 0.1304, 0.3898, 0], ["Te", "8j", 0.2474, 0.6506, 0]], "relaxed_in": "r²SCAN", "starting_structure": "a calculated one from the Alexandria database"}, "ground_state": {"method": "r²SCAN", "program": "dft", "energy_above_hull_meV_per_atom": 45, "magnetic_order": "none"}, "notes_on_the_results": {"notes": ["The free electrons' plasma energy is 3.03 eV (2.7 along a, 3.0 along b and 3.4 along c). The plasmon is given for light polarised along c, where the crystal conducts best. That polarisation's ε₁ first rises through zero at 0.94 eV, but with an ε₂ of 31 that is too damped to count as a plasmon. The lowest zero that is sharp, or has little loss, is the plasmon at 18.65 eV.", "For light polarised along c, the ε₂ of the transitions between bands is already over 1 at 0.3 eV, the lowest energy that is looked at, so no onset is given. A clear window, in which it stays under 1 just above the plasmon, is looked for only where the plasmon lies under 5 eV.", "At 633 nm, by axis, ε is −1.7 + 20i along a, 1.0 + 19i along b and −4.4 + 30i along c. Depending on the polarisation, it reflects 55% along a, 52% along b and 62% along c, a contrast of 10 points.", "The absorption of a small sphere of it in water has no strong, clear peak between 0.5 and 5 eV, but rises to 64 μm² per μm³ by 5 eV. The sphere's plasmon needs ε₁ near −3.5 and a small ε₂.", "From 3.57 eV to 5.30 eV, ε₁ is negative for one polarisation and positive for another, and that is the widest of several such stretches. But to count as hyperbolic it has to be larger in size than ε₂ in both, and no such range is 0.05 eV wide. Within that stretch it comes nearest at 4.20 eV, where ε is −1.6 + 8.4i along a, 1.3 + 8.3i along b and −2.5 + 7.0i along c."]}, "run_times": {"this_property": ["r²SCAN single point with independent-particle optics (10 atoms, 320 k-points, 160-point k-mesh for the optics, 170 bands, k·p interpolation between the k-points): 2.6 min on 4 vCPUs (AMD EPYC)."]}}